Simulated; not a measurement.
{"step": "cyclo[CH(SiCl2)CHCHCHCH]* → cyclo[CH(SiCl)CHCHCHCH]* + Cl*", "face": "C49-TiSi₂(021)", "about": "Part of a network of reactions for the thermal atomic layer deposition of TiSi2 on itself. The slab was cut from the crystal at rev-vdW-DF2's lattice (a = 3.537, b = 13.585, c = 3.572 Å), and is 8.6 Å thick, with its lowest 56% of atoms held and Si outermost. In rev-vdW-DF2 it had the lowest surface energy, by only 0.1%, of 34 endings of 9 low-index faces that aren't polar, each in its smallest cell, at chemical potentials midway between those of the film's equilibria with its two neighbouring solids. In rev-vdW-DF2's tests of this slab with Cl, CO and an adatom, a finer k-mesh than the energies' moved an energy of adsorption by up to 0.010 eV (0.7%), a wider cell (where the site was the same) by 0.01 eV (0.8%), and more held layers by 0.04 eV (3.3%), where the percentages are of those energies' mean size. By rev-vdW-DF2's static energies this ending would take up more Si even at the film's Si-poor limit, so a lone fragment here binds to a face that would probably be partly covered. The solid TiSi2 of a cycle's reactions is the usual form, against which this one's static energy is -0.015 eV an atom in rev-vdW-DF2. The film is taken to be this form of the crystal, though it may grow in another, or be amorphous.", "method": "Plane-wave PAW DFT in our DFT code. rev-vdW-DF2 made the structures and vibrations, from starts that learned potentials proposed, and r²SCAN+rVV10, optB88-vdW and RPBE are single points on those structures. optB88-vdW is close kin to rev-vdW-DF2, so their agreement shows little, and RPBE has no dispersion, so it binds large fragments too weakly. A star marks what is adsorbed. Each fragment is alone in its cell on a clean face, where a film that grows is crowded and rough. Energies are electronic, with no zero-point energy unless they say so. The slab is Ti30Si60, with its lowest 50 atoms held, in a cell of 1.36 nm² by 25 Å, with a dipole correction. Its k-mesh is 2×2 shifted for structures and 3×3 for energies, which are extrapolated from a Gaussian smearing of 0.2 eV. Each energy had a search for lower electronic states. rev-vdW-DF2's also tested for a magnet, and the other methods have spin only where it found one. Wavenumbers are with the slab held still, so by the reduced mass the stretch of a bond to one of its atoms is too low, by up to about half where that atom is much the lighter. Reactants and products are each at their lowest found, and apart, from runs that aren't among those timed here. Atoms count as bonded within 1.22 times the sum of their covalent radii plus 0.1 Å, and hollows of different stacking aren't told apart.", "search": "The learned potential PET-MAD began 18 scans and 40 guesses with the bonds half made, and refined the lowest, which it also tried at 24 other places. Another learned potential climbed from 32 copies of the lowest tops. DFT tried 3 of the lowest paths, and a lower one may exist. Moves between sites and conformers are taken to be faster than the step. One calculator jumped between all these structures, which is the likely cause of any warning on its trajectory's energy.", "known_errors": ["Against 15 barriers of small molecules on Ru, Rh, Ir and NiAl, derived from measurements (three are those of functionals that match molecular beams, one of them RPBE), the mean absolute error was 0.41 eV (46% of the mean size) in rev-vdW-DF2, 0.50 (55%) in r²SCAN+rVV10, 0.35 (39%) in optB88-vdW and 0.16 (18%) in RPBE. On average rev-vdW-DF2 put the 7 from the gas 0.56 eV (77%) too low, the 5 splittings on the surface 0.29 eV (31%) too low and the 3 recombinations 0.28 eV (22%) too high. In rev-vdW-DF2, 29 differences between them of over 0.2 eV (0.87 on average) were 58% off, and 86% had the right sign. So rev-vdW-DF2 missed our pass mark (0.2 eV and 25%, with differences under 50% off and 85% right in sign). RPBE met it. Trends between faces are barely tested. No measured case had a halogen, a precursor or a large ligand, or was on Mo or a silicide.", "A random 162 steps were searched again on PET-MAD alone, about three times as hard and from another seed. In rev-vdW-DF2 its top was over 0.1 eV lower (about 14% of a typical barrier) in 24, and that much higher in 11. Only 10 of the lower ones were converged saddles that lead to the products, and those were at most 0.5 eV lower.", "As a test of the program alone, VASP made r²SCAN+rVV10 single points on the same structures for 1099 steps of smaller fragments without spin. Its barriers differed from our DFT code's by a mean 0.004 eV (0.6% of their mean size), and by at most 0.03."], "outcome": "The top is a saddle that was converged on DFT's forces, with a negative curvature along its mode. DFT relaxations from its two sides gave the structures before and after it. Those could stop at 0.05 eV/Å, so either may be a shelf and no true minimum.", "top_above_the_reactants_eV": {"rev-vdW-DF2": 0.26, "r²SCAN+rVV10": 0.35, "optB88-vdW": 0.32, "RPBE": 0.39, "range": "0.13 eV, 39% of their mean size (0.09 eV without RPBE)"}, "reaction_energy_eV": {"rev-vdW-DF2": -0.62, "r²SCAN+rVV10": -0.82, "optB88-vdW": -0.58, "RPBE": -0.53, "range": "0.29 eV, 45% of their mean size (0.24 eV without RPBE)", "signs": "agree"}, "rates": {"about": "By transition-state theory, at kT/h over the highest in free energy of the top and the two sides, with no tunnelling, diffusion or count of equivalent paths. Where two fragments meet, a constant is per site, and is to be multiplied by both coverages. The adsorbate's atoms vibrate harmonically on a rigid slab, with imaginary modes and those under 50 cm⁻¹ raised to that, which understates the entropy of what is loosely bound.", "°C": [200, 300, 400], "forward": {"rev-vdW-DF2_zero_point_change_to_the_top_eV": -0.02, "rev-vdW-DF2_prefactor_over_the_top_at_300_°C_per_s": "3.9e+12", "log10_rate_constant_per_s": {"rev-vdW-DF2": [10.0, 10.5, 10.8], "r²SCAN+rVV10": [9.0, 9.7, 10.1], "optB88-vdW": [9.4, 10.0, 10.4], "RPBE": [8.6, 9.3, 9.8], "range": [1.4, 1.2, 1.0], "range_without_RPBE": [1.0, 0.8, 0.7]}}, "backward": {"rev-vdW-DF2_zero_point_change_to_the_top_eV": -0.02, "rev-vdW-DF2_prefactor_over_the_top_at_300_°C_per_s": "7.6e+12", "log10_rate_constant_per_s": {"rev-vdW-DF2": [3.8, 5.4, 6.5], "r²SCAN+rVV10": [0.6, 2.8, 4.3], "optB88-vdW": [3.6, 5.2, 6.4], "RPBE": [3.3, 5.0, 6.2], "range": [3.2, 2.6, 2.2], "range_without_RPBE": [3.2, 2.6, 2.2]}}}, "in_rev-vdW-DF2": {"apart": {"cyclo[CH(SiCl2)CHCHCHCH]*": "Si to 1 Si and 1 Ti; C to 1 Si (×2)", "Cl*": "Cl to 1 Si and 1 Ti", "cyclo[CH(SiCl)CHCHCHCH]*": "Si to 2 Si and 1 Ti; C to 1 Si (×2)"}, "along_the_path": {"before": {"eV_against_the_top_on_the_structures_mesh": -0.27, "parting_Si2–Cl3_Å": 2.12, "bonded": "Si to 1 Si and 1 Ti; C to 1 Si (×2)"}, "top": {"eV_against_the_top_on_the_structures_mesh": 0.0, "parting_Si2–Cl3_Å": 2.57, "bonded": "Si to 2 Si and 1 Ti; Cl to 1 Si and 1 Ti; C to 1 Si (×2)"}, "after": {"eV_against_the_top_on_the_structures_mesh": -0.52, "parting_Si2–Cl3_Å": 4.09, "bonded": "Si to 2 Si and 1 Ti; Cl to 1 Si and 1 Ti; C to 1 Si (×2)"}}, "at_the_top": {"bonds_to_the_slab_Å": {"Si2–Ti(s)": [2.5], "Si2–Si(s)": [2.75, 2.89], "Cl3–Si(s)": [2.61], "Cl3–Ti(s)": [2.69], "C6–Si(s)": [2.0], "C12–Si(s)": [2.03]}, "own_bonds_Å": {"Cl1–Si2": 2.13, "Si2–Cl3": 2.57, "Si2–C4": 1.92, "C4–C6": 1.53, "C6–C8": 1.49, "C8–C10": 1.35, "C4–C12": 1.56, "C10–C12": 1.49}, "bader_charge_e": -1.53, "bader_charges_e": {"Cl1": -0.73, "Si2": 1.35, "Cl3": -0.63, "C4": -0.61, "C6": -0.51, "C8": -0.05, "C10": -0.05, "C12": -0.49}, "work_function_eV": {"clean": 4.95, "with_it": 4.66}, "d_band_centre_of_the_bonded_atoms_when_clean_eV": 1.01, "largest_move_of_a_slab_atom_Å": 0.3, "wavenumbers_cm-1": "137i 43 83 105 115 131 135 171 197 237 258 316 361 424 456 585 665 735 757 769 868 894 912 955 991 997 1008 1057 1083 1145 1207 1229 1305 1522 2923 2982 2983 3093 3113", "structure_Å": "Cl1 0.00 0.00 2.65; Si2 1.46 0.69 1.27; Cl3 2.99 -1.37 1.41; C4 2.42 1.92 2.39; H5 2.28 1.66 3.45; C6 3.92 1.96 2.03; H7 4.52 1.18 2.51; C8 4.30 3.37 2.32; H9 5.33 3.71 2.43; C10 3.20 4.16 2.39; H11 3.22 5.24 2.55; C12 1.96 3.39 2.14; H13 1.08 3.68 2.73; Ti(s) 1.52 1.30 -1.15; Si(s) -0.19 -0.66 -0.47; Si(s) 3.94 1.58 0.07; Ti(s) 4.13 -0.93 -0.98; Si(s) 2.37 -3.04 -0.49; Si(s) 1.37 3.55 0.19"}}, "run_times": ["a search for a fragment's poses with the learned potential PET-MAD (103 atoms): 932 s on 16 vCPUs (AMD EPYC).", "a search for a step's saddles with the learned potential PET-MAD (103 atoms): 1,347 s on 16 vCPUs (AMD EPYC).", "rev-vdW-DF2 search for a saddle and its ends in our DFT code, with the learned potential PET-MAD choosing the steps, 2 runs (103 atoms): 468 to 581 s each on 16 vCPUs (AMD EPYC).", "rev-vdW-DF2 relaxation of a slab in our DFT code (90 atoms): 52 s on 16 vCPUs (Intel Xeon).", "rev-vdW-DF2 single point on a slab in our DFT code, with a search for lower electronic states, 3 runs (90 to 103 atoms): 31 to 531 s each on 16 vCPUs (AMD EPYC, Intel Xeon).", "r²SCAN+rVV10 single point on a slab in our DFT code, with a search for lower electronic states, 2 runs (90 to 103 atoms): 119 to 221 s each on 16 vCPUs (AMD EPYC).", "optB88-vdW single point on a slab in our DFT code, with a search for lower electronic states, 2 runs (90 to 103 atoms): 33 to 129 s each on 16 vCPUs (AMD EPYC, Intel Xeon).", "RPBE single point on a slab in our DFT code, with a search for lower electronic states, 2 runs (90 to 103 atoms): 44 to 124 s each on 16 vCPUs (AMD EPYC, Intel Xeon).", "searches for saddles and their ends with a learned potential, and not DFT (103 atoms): 15 s on one shared H100.", "rev-vdW-DF2 force constants of an adsorbate by finite differences in our DFT code, 3 runs (103 atoms): 714 to 1,824 s each on 16 vCPUs (Intel Xeon)."]}